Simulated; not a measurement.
{"title": "On fluorinated monoclinic HfO₂(-111), with 18.3 F per nm², SiBr₄ hands one Br to one Hf atom, and leaves with one of the surface's halogen atoms", "sort": "barrier of a ligand exchange", "process": "A model of a step in thermal atomic layer etching. Materials and reagents are varied systematically, so this pair needn't be a known or workable etch.", "equation": "F* + SiBr₄ → Br* + SiFBr₃", "notation": "A star marks what is bound to the surface. Each gas is the one written molecule, though some would condense or form dimers, as those of Al and Ga do strongly.", "surface": "fluorinated monoclinic HfO₂(-111), with 18.3 F per nm². The reacting atom is one of the top Hf atoms, chosen for its bonds to F. It starts with 5 F and 3 O as neighbours, of which 1 F is terminal. Only paths that hand the ligand to that atom were searched.", "series": [{"series": "On fluorides and fluorinated surfaces, SiBr₄ hands one Br to a metal atom, and leaves with one of the surface's halogen atoms", "what_changes": "the surface", "here": "fluorinated monoclinic HfO₂(-111), with 18.3 F per nm²"}, {"series": "On fluorinated monoclinic HfO₂(-111), with 18.3 F per nm², a reagent hands one Br to one Hf atom, and leaves with one of the surface's halogen atoms", "what_changes": "the reagent", "here": "SiBr₄"}, {"series": "On fluorinated monoclinic HfO₂(-111), with 18.3 F per nm², SiL₄ hands one L to one Hf atom, and leaves with one of the surface's halogen atoms", "what_changes": "the ligand L", "here": "Br"}], "method": {"slab": "The slab was cut from the bulk crystal, with 3 trilayers, of which the lowest is held. Some of the top layer's O were each exchanged for two F, at places that were sought with the learned potential PET-MAD and ranked in r²SCAN+rVV10. That layer is an oxyfluoride, with about a quarter of the F below the surface. Its back has the same ending, which is held too. For this record DFT relaxed all but the 48 held atoms of the slab's 132 (Hf₃₆O₄₈F₄₈), in a periodic cell of 11.87 by 12.09 Å at 114° (1.31 nm²) that is 27.5 Å high.", "dft": "Plane-wave PAW DFT, with a cutoff of 570 eV (around which the plane waves fade out), the Γ point alone, Gaussian smearing of 0.02 eV and a dipole correction. Each gas is one molecule in a box, at the same cutoff. Structures were converged on r²SCAN+rVV10's own forces, to 0.03 eV/Å unless a doubt says otherwise, by our optimiser, in which a learned potential only chooses the next point. Each energy is then a single point with a search for lower electronic states, magnetic ones included. The values in HSE06-D3(BJ), rev-vdW-DF2, RPBE and ωB97M-V are such single points on r²SCAN+rVV10's structures, and not those methods' own minima or saddles. RPBE has no dispersion term, so can put a state that dispersion binds, as it does a large adsorbed molecule, far too high.", "search": "Paths were searched with the potential PET-MAD (PET-MAD-S 1.6, learned from r²SCAN without spin), with D3(BJ) added. From 60 choices of reacting atoms it relaxed 228 poses with the bonds half made, tried to climb from 34 of them to saddles, and drove the bonds from 20 other starts, and found 33 paths, repeats included. The choices were of these sorts: Si goes to a terminal F of the same Hf atom; Si goes to a terminal F that isn't bonded to that Hf atom; Si goes to a bridging F of the same Hf atom; Si goes to a bridging F that isn't bonded to that Hf atom. 3 of the lowest paths were then tried in DFT. The record gives one that runs downhill from the gas if there is one, and otherwise the lowest, preferring those without side reactions. Each saddle has a negative curvature in DFT, and was followed down on both sides. A lower path, or another reaction altogether, may exist. Any barrier between the gas and the path's start wasn't searched for in DFT. Where a path's products lie above its saddle, it was ranked mostly by their energy in the potential. The potential also searched for deeper bound states, from about 30 starts in which the ligand had already passed. In r²SCAN+rVV10, none had a rise to the products over 0.1 eV above the path's largest.", "zero_point_terms": "They are harmonic, from the vibrations of 9 atoms at and around the reacting bonds, with all the others held.", "warnings": "The optimiser's points go through the program's interface for dynamics, which can warn of a trajectory's energy whenever the search jumps to an unrelated structure. A real change of electronic state at a given structure shows against its single point, and is then listed as a doubt."}, "known_errors": ["This sort missed our check against the temperatures at which chlorosilanes begin to exchange Cl for F on fluoride powders, which tests only an order. Over 14 cases, the path's highest point over the free reagent in r²SCAN+rVV10 put 16 of 22 like pairs (73%) in the measured order, where the mark was 75% and chance gives 50%. No other reagent or sort of surface was tested. Si(CH₃)₄, which doesn't react, lay above SiCl₄ on 5 of the 5 fluorides that have both values, where the mark was 5 of 6. No single step's measured barrier was found.", "A search with twice the effort and another seed led DFT to a highest saddle or a product over 0.1 eV lower in 8 of 28 repeated cases (by up to 1.19 eV), and to another sort of outcome in 3. On bare oxides alone, it found a lower one in 4 of 7. A finer k-mesh changed 14 cases' energies by 0.003 eV on average (0.4% of their mean size), and by at most 0.01.", "Molecules and crystals passed our check of the changes between like cases, against measured or tabulated enthalpies, which include the vibrations that these energies lack. r²SCAN+rVV10's mean errors, with their shares of the enthalpies' mean size, were 0.17 eV (5%) for 19 sublimations of halides, 0.10 eV (9%) for 13 gaseous dimers and adducts, 0.31 eV (33%) for 9 gas reactions that each exchange two to four F for Cl (half of it from InF₃ alone) and 0.33 eV (35%) for 4 reactions that form gaseous acetylacetonates. In the first two groups its values mostly lie above the enthalpies. On r²SCAN+rVV10's structures the four shares were 4, 8, 50 and 52% in HSE06-D3(BJ); 11, 10, 39 and 46% in rev-vdW-DF2; 43, 42, 41 and 53% in RPBE; 4, 5, 35 and 24% in ωB97M-V.", "Energies are electronic ones, extrapolated to no smearing, with no zero-point, thermal or entropy terms and no spin–orbit coupling. They hold for this slab and coverage, and the slab's size wasn't varied for this case."], "doubts": ["Some of these results are doubtful; see the notes after them."], "reacting_bonds": {"site_and_mechanism": "Si goes to a bridging F that isn't bonded to that Hf atom", "bonds_to_form": ["Br137–Hf112", "Si133–F126"], "bonds_to_break": ["Si133–Br137"], "bonds_free_to_break_or_stay": ["F126–Hf105", "F126–Hf108"]}, "outcome": "One saddle was found on the path. The step's largest rise is from the adsorbed complex to the products apart.", "values": [{"quantity": "barrier", "definition": "The energy of the saddle less that of the adsorbed complex. The path itself starts 0.49 eV above the latter, and no barrier between those two was calculated.", "eV": {"r²SCAN+rVV10": 1.13, "HSE06-D3(BJ)": 1.17, "rev-vdW-DF2": 1.25, "RPBE": 1.99, "ωB97M-V": 1.09}, "agreement": "The slab's 4 methods with dispersion span 0.16 eV, or 14% of r²SCAN+rVV10's value.", "zero_point_term_to_add_eV": {"r²SCAN+rVV10": -0.01}}, {"quantity": "saddle's energy from the gas", "definition": "The energy of the saddle less that of the reactants apart. It's negative where the saddle lies below the gas's level.", "eV": {"r²SCAN+rVV10": 0.62, "HSE06-D3(BJ)": 0.47, "rev-vdW-DF2": 0.87, "RPBE": 2.36, "ωB97M-V": 0.53}, "agreement": "The slab's 4 methods with dispersion agree on the sign, and span 0.40 eV, or 65% of r²SCAN+rVV10's value. RPBE, without dispersion, has the same sign as r²SCAN+rVV10.", "zero_point_term_to_add_eV": {"r²SCAN+rVV10": 0.0}}, {"quantity": "reverse barrier", "definition": "The energy of the saddle less that of the path's end.", "eV": {"r²SCAN+rVV10": 0.5, "HSE06-D3(BJ)": 0.54, "rev-vdW-DF2": 0.43, "RPBE": 0.5, "ωB97M-V": 0.54}, "agreement": "The slab's 4 methods with dispersion span 0.11 eV, or 22% of r²SCAN+rVV10's value.", "zero_point_term_to_add_eV": {"r²SCAN+rVV10": -0.02}}, {"quantity": "largest rise", "definition": "Each method's own largest rise from one state to a later one, between the reactants and the products, among the states that it calculated. In r²SCAN+rVV10 it's from the adsorbed complex to the products apart.", "eV": {"r²SCAN+rVV10": 1.57, "HSE06-D3(BJ)": 1.7, "rev-vdW-DF2": 1.52, "RPBE": 2.36, "ωB97M-V": 1.6}, "agreement": "The slab's 4 methods with dispersion span 0.18 eV, or 11% of r²SCAN+rVV10's value.", "zero_point_term_to_add_eV": {"r²SCAN+rVV10": 0.0}}, {"quantity": "adsorption energy", "definition": "The energy of the adsorbed complex less that of the reactants apart. It's negative where the gas binds, before it reacts. Only places near the reacting sites were searched.", "eV": {"r²SCAN+rVV10": -0.51, "HSE06-D3(BJ)": -0.7, "rev-vdW-DF2": -0.38, "RPBE": 0.37, "ωB97M-V": -0.56}, "agreement": "The slab's 4 methods with dispersion agree on the sign, and span 0.32 eV, or 63% of r²SCAN+rVV10's value. RPBE, without dispersion, has the opposite sign to r²SCAN+rVV10.", "zero_point_term_to_add_eV": {"r²SCAN+rVV10": 0.01}}, {"quantity": "reaction energy", "definition": "The energy of the products apart less that of the reactants apart. It's negative where the step releases energy. The surface after was relaxed from this path's end, and may not be in its lowest form.", "eV": {"r²SCAN+rVV10": 1.06, "HSE06-D3(BJ)": 1.0, "rev-vdW-DF2": 1.14, "RPBE": 1.46, "ωB97M-V": 1.04}, "agreement": "The slab's 4 methods with dispersion agree on the sign, and span 0.14 eV, or 13% of r²SCAN+rVV10's value. RPBE, without dispersion, has the same sign as r²SCAN+rVV10.", "zero_point_term_to_add_eV": {"r²SCAN+rVV10": 0.01}}, {"quantity": "reaction energy before anything leaves", "definition": "The energy of the path's end less that of the reactants apart.", "eV": {"r²SCAN+rVV10": 0.12, "HSE06-D3(BJ)": -0.08, "rev-vdW-DF2": 0.43, "RPBE": 1.86, "ωB97M-V": -0.01}, "agreement": "The slab's 4 methods with dispersion disagree on the sign, and span 0.51 eV, at least twice the size of r²SCAN+rVV10's value. RPBE, without dispersion, has the same sign as r²SCAN+rVV10.", "zero_point_term_to_add_eV": {"r²SCAN+rVV10": 0.02}}, {"quantity": "desorption energy of what leaves", "definition": "The energy of the products apart less that of the path's end. It includes the surface's relaxation afterwards, and no barrier to it was searched for.", "eV": {"r²SCAN+rVV10": 0.94, "HSE06-D3(BJ)": 1.08, "rev-vdW-DF2": 0.71, "RPBE": -0.4, "ωB97M-V": 1.05}, "agreement": "The slab's 4 methods with dispersion agree on the sign, and span 0.37 eV, or 39% of r²SCAN+rVV10's value. RPBE, without dispersion, has the opposite sign to r²SCAN+rVV10.", "zero_point_term_to_add_eV": {"r²SCAN+rVV10": -0.01}}, {"quantity": "reaction energy once the surface has settled", "definition": "The same equation's energy, with the surface after in the lowest form that a separate search found for the ligand on that atom. It was relaxed by DFT, at a cutoff of 570 eV throughout, and no path to it was calculated. This record's doubts don't cover that form.", "eV": {"r²SCAN+rVV10": -0.08, "rev-vdW-DF2": -0.01, "RPBE": 0.19, "HSE06-D3(BJ)": -0.13, "ωB97M-V": -0.12}, "agreement": "The slab's 4 methods with dispersion agree on the sign, and span 0.12 eV. RPBE, without dispersion, has the opposite sign to r²SCAN+rVV10."}], "rate_constants": {"about": "log₁₀ of rates in s⁻¹ over one saddle at one site, by harmonic transition-state theory. Each takes its method's energies, and r²SCAN+rVV10's quantum vibrations of the atoms that the zero-point terms cover, with those under 50 cm⁻¹ raised to that. The spread is that of the methods with dispersion. It isn't the whole error, since tunnelling, other paths, anharmonic motion and the other atoms' entropy are left out. None is given where a barrier is too low for the theory, or from a molecule that the method binds by under 3kT. They haven't been checked against measurements, and aren't rates of growth or etching.", "tables": [{"of": "From the gas over the saddle. It's for a free site and an ideal gas at 1 Torr, and holds while adsorbed molecules mostly desorb again. None is given where they would mostly fill the site. The products lie above this saddle, so the whole step can be far slower.", "rates": [{"celsius": 150, "log10_per_second": {"r²SCAN+rVV10": -8.0, "HSE06-D3(BJ)": -6.1, "rev-vdW-DF2": -10.9, "RPBE": -28.7, "ωB97M-V": -6.9}, "spread_in_decades": 4.8}, {"celsius": 250, "log10_per_second": {"r²SCAN+rVV10": -6.4, "HSE06-D3(BJ)": -4.9, "rev-vdW-DF2": -8.8, "RPBE": -23.1, "ωB97M-V": -5.6}, "spread_in_decades": 3.9}, {"celsius": 350, "log10_per_second": {"r²SCAN+rVV10": -5.3, "HSE06-D3(BJ)": -4.0, "rev-vdW-DF2": -7.3, "RPBE": -19.3, "ωB97M-V": -4.6}, "spread_in_decades": 3.3}]}, {"of": "From the adsorbed complex over the saddle. The molecule can desorb instead, so this doesn't rank gases by how readily they react. The products lie above this saddle, so the whole step can be far slower.", "rates": [{"celsius": 150, "log10_per_second": {"r²SCAN+rVV10": -1.5, "HSE06-D3(BJ)": -1.9, "rev-vdW-DF2": -2.8, "RPBE": null, "ωB97M-V": -1.0}, "spread_in_decades": 1.8}, {"celsius": 250, "log10_per_second": {"r²SCAN+rVV10": 1.1, "HSE06-D3(BJ)": 0.8, "rev-vdW-DF2": 0.0, "RPBE": null, "ωB97M-V": 1.5}, "spread_in_decades": 1.5}, {"celsius": 350, "log10_per_second": {"r²SCAN+rVV10": 2.8, "HSE06-D3(BJ)": 2.6, "rev-vdW-DF2": 1.9, "RPBE": null, "ωB97M-V": 3.2}, "spread_in_decades": 1.3}]}, {"of": "Backwards from the path's end over the saddle. The molecule can desorb instead, so this doesn't rank gases by how readily they react.", "rates": [{"celsius": 150, "log10_per_second": {"r²SCAN+rVV10": 6.2, "HSE06-D3(BJ)": 5.7, "rev-vdW-DF2": 7.0, "RPBE": null, "ωB97M-V": 5.8}, "spread_in_decades": 1.3}, {"celsius": 250, "log10_per_second": {"r²SCAN+rVV10": 7.3, "HSE06-D3(BJ)": 7.0, "rev-vdW-DF2": 8.0, "RPBE": null, "ωB97M-V": 7.0}, "spread_in_decades": 1.0}, {"celsius": 350, "log10_per_second": {"r²SCAN+rVV10": 8.1, "HSE06-D3(BJ)": 7.8, "rev-vdW-DF2": 8.7, "RPBE": null, "ωB97M-V": 7.8}, "spread_in_decades": 0.9}]}]}, "states": {"about": "All of these are r²SCAN+rVV10's, unless a key names another method. An atom's number is its place in the cell, and a bonded neighbour is any atom within about 1.3 times the sum of the covalent radii, which at a saddle can be a mere contact. Energies count from the surface before the step, with any arriving gas far away. An imaginary wavenumber is from DFT's curvature along a direction that the optimiser's model gave, so its size is a lower limit. A slab's gap and edges are those of the whole thin slab at its k-points, surface states and underside included, so they aren't the material's own. Where a molecule has no bound empty level, its LUMO is a state of its box. The dipole is the whole cell's, and is positive where its positive end is on top.", "in_order": [{"state": "the surface before the step", "is": "a minimum", "lengths_Å": {"F126–Hf105": 2.0, "F126–Hf108": 2.35}, "bonded_neighbours_Å": {"Hf105": "O111 1.96, O84 1.98, O93 2.22, F126 2.00, F116 2.05, F96 2.14, F102 2.34", "Hf108": "F129 1.89, F123 2.04, F102 2.18, F96 2.28, F126 2.35, O110 2.14, O92 2.20, O81 2.45, O90 2.58", "Hf112": "F131 1.89, F102 2.18, F119 2.21, F122 2.32, F116 2.42, O109 2.02, O89 2.15, O86 2.17", "F126": "Hf105 2.00, Hf108 2.35"}, "bader_charges_e": {"Hf105": 2.77, "Hf108": 2.82, "Hf112": 2.82, "F126": -0.72}, "gap_eV": {"r²SCAN+rVV10": 5.26, "HSE06-D3(BJ)": 6.45}, "band_edges_from_the_vacuum_eV": {"r²SCAN+rVV10": {"highest_filled": -9.73, "lowest_empty": -4.48}, "HSE06-D3(BJ)": {"highest_filled": -10.62, "lowest_empty": -4.17}}, "dipole_e_Å": 0.02}, {"state": "the arriving gas", "is": "a molecule of SiBr₄", "lengths_Å": {"Si133–Br137": 2.19}, "bonded_neighbours_Å": {"Si133": "Br136 2.19, Br135 2.19, Br134 2.19, Br137 2.19", "Br137": "Si133 2.19"}, "bader_charges_e": {"Si133": 2.72, "Br137": -0.68}, "homo_lumo_gap_eV": {"r²SCAN+rVV10": 5.37, "HSE06-D3(BJ)": 6.11}}, {"state": "the adsorbed complex", "is": "a minimum off the path, the lowest that was found with the gas whole, which may lie at another site", "energy_eV": -0.51, "lengths_Å": {"Si133–Br137": 2.21, "Br137–Hf104": 3.94, "Br137–F125": 3.22}, "bonded_neighbours_Å": {"Hf104": "O109 1.95, O83 1.98, O91 2.23, F125 2.02, F117 2.05, F94 2.14, F101 2.34", "F125": "Hf104 2.02, Hf106 2.28", "Si133": "Br136 2.19, Br135 2.19, Br134 2.19, Br137 2.21", "Br137": "Si133 2.21"}, "bader_charges_e": {"Hf104": 2.78, "F125": -0.73, "Si133": 2.72, "Br137": -0.67, "sum over the atoms from the gas": 0.05}, "gap_eV": {"r²SCAN+rVV10": 3.41, "HSE06-D3(BJ)": 4.25}, "dipole_e_Å": 0.14}, {"state": "the path's start", "is": "a minimum", "energy_eV": -0.02, "lengths_Å": {"Br137–Hf112": 3.12, "Si133–F126": 3.33, "Si133–Br137": 2.26, "F126–Hf105": 1.92, "F126–Hf108": 3.18}, "other_bonds_since_the_reactants": "Hf104–F127 and Hf104–F131 formed"}, {"state": "the saddle", "is": "a saddle", "energy_eV": 0.62, "lengths_Å": {"Br137–Hf112": 2.81, "Si133–F126": 1.83, "Si133–Br137": 2.55, "F126–Hf105": 2.13, "F126–Hf108": 3.47}, "angles_deg": {"Si133–Br137–Hf112": 127, "Br137–Si133–F126": 79, "Hf105–F126–Si133": 152, "Hf108–F126–Si133": 129}, "imaginary_wavenumber_per_cm": 26, "bonded_neighbours_Å": {"Hf105": "O111 1.96, O84 2.00, O93 2.14, F116 2.03, F96 2.12, F126 2.13, F102 2.22", "Hf108": "F129 1.88, F123 2.12, F96 2.17, F102 2.36, O110 2.11, O92 2.11, O90 2.27, O81 2.28", "Hf112": "O109 2.09, O86 2.09, O89 2.14, F131 2.11, F122 2.19, F102 2.22, F119 2.24, Br137 2.81", "F126": "Si133 1.83, Hf105 2.13", "Si133": "F126 1.83, Br135 2.19, Br134 2.24, Br136 2.25, Br137 2.55", "Br137": "Si133 2.55, Hf112 2.81"}, "bader_charges_e": {"Hf105": 2.79, "Hf108": 2.79, "Hf112": 2.78, "F126": -0.86, "Si133": 2.7, "Br137": -0.55}, "gap_eV": {"r²SCAN+rVV10": 2.91, "HSE06-D3(BJ)": 3.81}, "dipole_e_Å": 0.06, "other_bonds_since_the_reactants": "Hf104–F127 and Hf104–F131 formed"}, {"state": "the path's end", "is": "a minimum", "energy_eV": 0.12, "lengths_Å": {"Br137–Hf112": 2.57, "Si133–F126": 1.67, "Si133–Br137": 3.52, "F126–Hf105": 2.33, "F126–Hf108": 3.71}, "bonded_neighbours_Å": {"Hf105": "O111 1.97, O84 1.98, O93 2.13, F116 2.02, F96 2.12, F102 2.18, F126 2.33", "Hf108": "F129 1.89, F123 2.14, F96 2.17, F102 2.36, O110 2.10, O92 2.10, O90 2.25, O81 2.29", "Hf112": "O109 2.11, O86 2.15, O89 2.19, F131 2.12, F122 2.21, F102 2.25, F119 2.26, Br137 2.57", "F126": "Si133 1.67, Hf105 2.33", "Si133": "F126 1.67, Br135 2.16, Br136 2.16, Br134 2.17", "Br137": "Hf112 2.57"}, "bader_charges_e": {"Hf105": 2.78, "Hf108": 2.79, "Hf112": 2.74, "F126": -0.88, "Si133": 2.9, "Br137": -0.58}, "gap_eV": {"r²SCAN+rVV10": 2.91, "HSE06-D3(BJ)": 3.8}, "dipole_e_Å": 0.43, "other_bonds_since_the_reactants": "Hf104–F127 and Hf104–F131 formed"}, {"state": "the surface after the step", "is": "a minimum", "lengths_Å": {"Br137–Hf112": 2.57}, "bonded_neighbours_Å": {"Hf105": "O84 1.94, O111 1.97, O93 2.12, F116 2.01, F96 2.11, F102 2.17", "Hf108": "F129 1.88, F123 2.14, F96 2.19, F102 2.36, O110 2.10, O92 2.11, O90 2.24, O81 2.31", "Hf112": "F131 2.10, F122 2.20, F119 2.26, F102 2.27, O109 2.13, O86 2.16, O89 2.20, Br137 2.57", "Br137": "Hf112 2.57"}, "bader_charges_e": {"Hf105": 2.75, "Hf108": 2.78, "Hf112": 2.74, "Br137": -0.57}, "gap_eV": {"r²SCAN+rVV10": 2.86, "HSE06-D3(BJ)": 3.74}, "band_edges_from_the_vacuum_eV": {"r²SCAN+rVV10": {"highest_filled": -7.49, "lowest_empty": -4.63}, "HSE06-D3(BJ)": {"highest_filled": -8.04, "lowest_empty": -4.29}}, "dipole_e_Å": -0.03, "other_bonds_since_the_reactants": "Hf104–F127 and Hf104–F131 formed"}, {"state": "the leaving gas", "is": "a molecule of SiBr₃F", "lengths_Å": {"Si133–F126": 1.58}, "bonded_neighbours_Å": {"F126": "Si133 1.58", "Si133": "F126 1.58, Br136 2.18, Br134 2.18, Br135 2.18"}, "bader_charges_e": {"F126": -0.86, "Si133": 2.94}, "homo_lumo_gap_eV": {"r²SCAN+rVV10": 5.86, "HSE06-D3(BJ)": 6.57}}]}, "structures": {"about": "Positions in Å of the reacting groups and the atoms that hold them, with the vacuum along +z. The minima and saddles are r²SCAN+rVV10's. The slab is periodic in its plane, so two bonded atoms may be printed a cell apart.", "the path's start": "O84 -1.18 6.54 12.67; O93 -3.29 7.28 13.85; F96 0.75 7.28 14.18; F102 -0.18 4.94 14.55; Hf105 -1.30 6.92 14.69; Hf108 2.00 5.55 14.64; O111 -1.73 8.84 14.98; Hf112 -1.44 3.15 14.90; F116 -2.50 5.46 15.51; F126 -0.36 6.81 16.36; Si133 -1.08 5.44 19.31; Br134 -2.71 6.76 18.73; Br135 0.87 6.41 19.29; Br136 -1.46 4.58 21.29; Br137 -1.05 3.64 17.96", "the saddle": "O84 -1.15 6.57 12.67; O93 -3.28 7.27 13.81; F96 0.73 7.25 14.46; F102 -0.23 4.95 14.57; Hf105 -1.35 6.87 14.64; Hf108 2.05 5.53 14.60; O111 -1.69 8.77 14.99; Hf112 -1.43 3.13 14.98; F116 -2.63 5.56 15.53; F126 -0.56 6.63 16.61; Si133 -0.77 6.42 18.42; Br134 -1.56 8.52 18.41; Br135 1.36 6.44 18.93; Br136 -1.86 5.75 20.26; Br137 -1.15 4.02 17.62", "the path's end": "O84 -1.14 6.59 12.68; O93 -3.27 7.28 13.81; F96 0.73 7.26 14.53; F102 -0.25 4.98 14.62; Hf105 -1.35 6.87 14.63; Hf108 2.05 5.53 14.61; O111 -1.67 8.76 15.04; Hf112 -1.44 3.12 15.05; F116 -2.62 5.62 15.57; F126 -0.59 6.91 16.82; Si133 -0.64 7.11 18.48; Br134 -0.20 9.21 18.78; Br135 0.94 5.92 19.36; Br136 -2.66 6.69 19.11; Br137 -1.26 3.78 17.53"}, "notes_on_the_results": {"doubts": ["The path's start lies 0.49 eV above the adsorbed complex. No path up to it was converged, so a higher saddle may lie there.", "Another proposed path, which might be lower, came to nothing in DFT. It reacted in another way first.", "At the path's start F131 has already moved 2.6 Å, and bonded to a new metal atom. That move's saddle wasn't sought, and may be the higher one.", "This path leaves the surface 1.14 eV above its lowest form, so its reaction energy, and any rise to its products, overstate what the exchange has to cost."]}, "run_times": ["search for a molecule's low forms with the learned potential OrbMol-v2, 2 runs (5 atoms): 10 to 11 s each on 8 vCPUs (AMD EPYC, Intel Xeon).", "search for the step's paths with the learned potential PET-MAD and D3(BJ) (137 atoms): 6,343 s on 16 vCPUs (Intel Xeon).", "r²SCAN+rVV10 relaxation, with the learned potential PET-MAD choosing the steps, 12 runs (132 to 137 atoms): 49 to 381 s each on 16 vCPUs (AMD EPYC, Intel Xeon).", "r²SCAN+rVV10 single point, with a search for lower electronic states, 15 runs (132 to 137 atoms): 105 to 426 s each on 16 vCPUs (AMD EPYC, AMD EPYC 9755, Intel Xeon, Intel Xeon 6975P-C).", "r²SCAN+rVV10 relaxation of a molecule in the DFT code, with the learned potential PET-MAD choosing the steps, 3 runs (5 atoms): 20 to 26 s each on 8 vCPUs (AMD EPYC, Intel Xeon).", "r²SCAN+rVV10 single point of a molecule in the DFT code, with a search for lower electronic states, 5 runs (5 atoms): 25 to 42 s each on 8 vCPUs (AMD EPYC, AMD EPYC 9755, Intel Xeon).", "r²SCAN+rVV10 search for saddles and their ends in the DFT code, with the learned potential PET-MAD choosing the steps (137 atoms): 3,079 s on 16 vCPUs (AMD EPYC).", "rev-vdW-DF2 single point of a molecule in the DFT code, with a search for lower electronic states, 4 runs (5 atoms): 20 to 42 s each on 8 vCPUs (AMD EPYC, Intel Xeon).", "RPBE single point of a molecule in the DFT code, with a search for lower electronic states, 4 runs (5 atoms): 10 to 22 s each on 8 vCPUs (AMD EPYC, Intel Xeon).", "HSE06-D3(BJ) single point of a molecule in the DFT code, with a search for lower electronic states, 2 runs (5 atoms): 27 s each on 8 vCPUs (Intel Xeon).", "ωB97M-V single point of a molecule in the DFT code, with a search for lower electronic states, 2 runs (5 atoms): 99 to 106 s each on 8 vCPUs (Intel Xeon).", "rev-vdW-DF2 single point, with a search for lower electronic states, 3 runs (132 atoms): 56 to 131 s each on 16 vCPUs (AMD EPYC, Intel Xeon).", "RPBE single point, with a search for lower electronic states, 3 runs (132 atoms): 46 to 94 s each on 16 vCPUs (AMD EPYC).", "HSE06-D3(BJ) single point, with a search for lower electronic states, 3 runs (132 atoms): 22 to 28 s each on one H200.", "ωB97M-V single point, with a search for lower electronic states, 3 runs (132 atoms): 51 to 54 s each on one H200.", "rev-vdW-DF2 single points on 4 structures in the DFT code, with a search for lower electronic states (137 atoms): 465 s on 16 vCPUs (Intel Xeon 6975P-C).", "RPBE single points on 4 structures in the DFT code, with a search for lower electronic states (137 atoms): 308 s on 16 vCPUs (AMD EPYC).", "HSE06-D3(BJ) single points on 4 structures in the DFT code, with a search for lower electronic states (137 atoms): 89 s on one H100.", "ωB97M-V single points on 4 structures in the DFT code, with a search for lower electronic states (137 atoms): 210 s on one H100.", "r²SCAN+rVV10 force constants by finite differences in the DFT code, 5 runs (132 to 137 atoms): 237 to 1,451 s each on 16 vCPUs (AMD EPYC, Intel Xeon, Intel Xeon 6975P-C).", "r²SCAN+rVV10 force constants by finite differences in the DFT code, 2 runs (5 atoms): 205 to 298 s each on 8 vCPUs (Intel Xeon).", "search for bound states with the learned potential PET-MAD and D3(BJ) (137 atoms): 257 s on 16 vCPUs (Intel Xeon).", "search for low forms with the learned potential PET-MAD and D3(BJ) (132 atoms): 2,081 s on 16 vCPUs (AMD EPYC).", "r²SCAN+rVV10 relaxation of a molecule in the DFT code, with the learned potential OrbMol-v2 choosing the steps, 2 runs (5 atoms): 16 to 17 s each on 16 vCPUs (AMD EPYC).", "HSE06-D3(BJ) single point of a molecule in the DFT code, with a search for lower electronic states, 2 runs (5 atoms): 11 s each on one H200.", "ωB97M-V single point of a molecule in the DFT code, with a search for lower electronic states (5 atoms): 17 s on one H100.", "ωB97M-V single point of a molecule in the DFT code, with a search for lower electronic states (5 atoms): 17 s on one H200."]}